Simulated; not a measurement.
{"formula": "Fe3Ni12Pt", "space_group": "P4/mmm", "property": "plasma frequency and Fermi velocity", "method": {"name": "r²SCAN", "program": "The DFT code and BoltzTraP2 26.3.1", "known_error": "In our tests on 28 metals, its plasma frequencies missed the measured ones by 13% in the median and were mostly too high, most of all in the magnets Fe and FeSn, at 1.7 and 2.6 times the measured."}, "notes": ["BoltzTraP2 interpolated the bands from 1805 irreducible k-points. The sums over the Fermi surface are at 300 K, without spin–orbit coupling. The plasma frequency is Drude's, unscreened. All electrons are taken to have one mean free path λ, which isn't calculated. Correlations that make electrons heavier are left out.", "These are the figures of the magnetic order that is given, and can change much with that order.", "The remaining notes are on the crystal's structure and ground state.", "r²SCAN puts the magnetic metals Cr, Fe and Co too low in energy beside many of their compounds, so one that has been made can seem unstable, most of all where that element is among its competing phases.", "r²SCAN can give a metal moments that are too large, or that the real one lacks, and can choose the wrong order."], "structure": {"cell": {"a": 3.55, "c": 14.113}, "sites": [["Fe", "1a", 0, 0, 0], ["Fe", "2g", 0, 0, 0.2469], ["Ni", "1c", 0.5, 0.5, 0], ["Ni", "1d", 0.5, 0.5, 0.5], ["Ni", "2h", 0.5, 0.5, 0.2458], ["Ni", "4i", 0, 0.5, 0.1229], ["Ni", "4i", 0, 0.5, 0.3679], ["Pt", "1b", 0, 0, 0.5]], "relaxed_in": "r²SCAN", "starting_structure": "a calculated one from the Alexandria database"}, "values": {"plasma_frequency_eV": 5.53, "rms_fermi_velocity_1e5_m_per_s": 4.28, "resistivity_times_mean_free_path_1e-16_ohm_m2": 9.91, "lowest_plasma_frequency_eV": 5.35, "highest_plasma_frequency_eV": 5.62, "resistivity_times_mean_free_path_along_best_axis_1e-16_ohm_m2": 9.08, "resistivity_times_mean_free_path_along_worst_axis_1e-16_ohm_m2": 12.1, "spin_polarisation_of_current_percent": 71}, "ground_state": {"method": "r²SCAN", "program": "dft", "energy_above_hull_meV_per_atom": 17, "magnetic_order": "ferromagnetic"}, "notes_on_the_results": {"notes": ["The plasma frequency is 5.62 eV in the ab plane and 5.35 along c, with a root mean square of 5.53.", "The resistivity times λ is 9.08 × 10⁻¹⁶ Ω m² in the ab plane and 12.1 along c, with a harmonic mean of 9.91.", "The mean plasma frequency is 5.11 eV for the majority spin and 2.12 eV for the minority spin, which add in squares. In these sums the two spins have 0.15 and 0.56 states per eV and atom, with root-mean-square velocities of 8.54 and 1.85 × 10⁵ m/s. With one relaxation time, the current's spin polarisation is 71%, in favour of the majority spin."]}, "run_times": {"this_property": ["r²SCAN single point with band energies, 24 runs (16 atoms, 1,176 k-points, spin-polarised): from 43 s (bands at 196 k-points) to 3.4 min (bands at 226 k-points) on 16 vCPUs, summing to 37 min.", "BoltzTraP2, band interpolation and Boltzmann transport, 5 runs (16 atoms, 33 bands): from 30 s (56 irreducible k-points) to 73 s (1,805 irreducible k-points) on 4 vCPUs (AMD EPYC), summing to 4.0 min.", "Together these used 10 vCPU-hours."]}}